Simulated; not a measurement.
{"formula": "MoF5", "space_group": "C2/m", "property": "relaxed structure and ground state", "method": {"name": "PBEsol", "program": "dft", "in_general": "The crystal is relaxed with density functional theory in a plane-wave PAW code, using PBEsol, a GGA functional, with spin. DFT starts from a learned potential's guess (PET-MAD or PET-OMat) where that lies near the starting structure, and from the starting structure too where the guess goes far. A few collinear magnetic orders are tried wherever a moment survives, and the relaxation keeps the starting symmetry unless such an order lowers it. All this is at 0 K, for perfectly ordered crystals, without zero-point energy, spin–orbit coupling, a Hubbard U or long-range dispersion forces."}, "caution": "Some of these results are doubtful; see the notes after them.", "structure": {"cell": {"a": 10.188, "b": 14.574, "c": 6.164, "beta": 87.48}, "sites": [["Mo", "4g", 0, 0.1983, 0], ["Mo", "4i", 0.2578, 0, 0.7836], ["F", "4i", 0.1553, 0, 0.5503], ["F", "4i", 0.3049, 0, 0.0639], ["F", "8j", 0.0732, 0.1769, 0.2581], ["F", "8j", 0.1175, 0.2863, 0.9022], ["F", "8j", 0.1297, 0.0997, 0.892], ["F", "8j", 0.1282, 0.4099, 0.3136]], "relaxed_in": "PBEsol", "starting_structure": "a calculated one from the Materials Project", "before_relaxation": {"space_group": "C2/m", "cell": {"a": 9.505, "b": 14.109, "c": 5.052, "beta": 96.62}, "sites": [["Mo", "4g", 0, 0.2069, 0], ["Mo", "4i", 0.2596, 0, 0.7422], ["F", "4i", 0.1328, 0, 0.4434], ["F", "4i", 0.3372, 0, 0.0886], ["F", "8j", 0.1055, 0.1878, 0.3192], ["F", "8j", 0.1186, 0.2966, 0.8807], ["F", "8j", 0.1272, 0.1024, 0.8696], ["F", "8j", 0.1272, 0.4053, 0.3667]]}}, "values": {"volume_Å3_per_atom": 19.05, "density_g_per_cm3": 2.77, "formation_energy_eV_per_atom": -2.472, "band_gap_eV": 0.26, "least_direct_gap_eV": 0.28, "magnetic_order": "ferrimagnetic", "net_spin_moment_μB_per_formula_unit": 0.0, "largest_atomic_spin_moment_μB": 0.41}, "notes_on_the_results": {"notes": ["Relaxed MoF₅: space group C2/m, 24 atoms in the primitive cell, 19.05 Å³ per atom, 2.77 g/cm³", "Neighbours: Mo1 and Mo2 have 6 F at 1.81 to 2.05 Å [MoF₆ octahedron, uneven bonds, angles 83 to 97°]. F1, F2, F3, F4 and F6 have 1 Mo at 1.81 to 1.84 Å. F5 has 2 Mo at 2.04 and 2.05 Å (179° apart).", "The strongest bonds, judged by their lengths, form separate Mo₄F₂₀ groups, and the shortest contact between those is F–F at 3.12 Å.", "DFT ends in this structure from a learned potential's guess, which lay near the starting structure.", "Formation energy: −2.472 eV per atom, from bcc Mo (space group Im-3m) and F₂ molecules.", "Magnetism: ferrimagnetic, with no net moment. Its opposed Mo moments are equal, as in an antiferromagnet, and it counts as ferrimagnetic only because no symmetry relates their sites. Spins are opposed in all of the Mo1–Mo2 pairs at 4.09 Å and in all at 5.24 Å. The pairs that F bridges at over 140° are Mo–F–Mo at 4.09 Å (179°), all opposed. The moments within atomic spheres, whose radii are about 0.4 of each atom's shortest bond and so grow with it, are Mo1 0.41, Mo2 −0.41, F4 0.06, F6 −0.06 μB.", "No state is clearly lower than this one, of those found from 28 collinear starts. On the structure relaxed from parallel spins, rougher runs with fewer k-points give the states these energies in meV per Mo, by the share of pairs that are opposed: all of Mo1–Mo2 at 4.08 Å, none at 5.30 Å and all of Mo2–Mo2 at 5.94 Å, −29; all of Mo1–Mo2 at 4.08 Å, half at 5.30 Å and all of Mo2–Mo2 at 5.94 Å, −29; all of Mo1–Mo2 at 4.08 Å, none at 5.30 Å and none of Mo2–Mo2 at 5.94 Å, −29; this order (all of Mo1–Mo2 at 4.08 Å, all at 5.30 Å and none of Mo2–Mo2 at 5.94 Å), −29; parallel, 0. With each relaxed and with the full k-points, this state lies 35 meV per Mo below parallel spins. The order that is lowest in the list has no final run to set against this one, so the pattern of the opposed spins is in doubt. The list leaves out further states, from −29 up.", "Band gap (PBEsol): 0.26 eV, from the top of the valence bands at Γ in the spin of the negative moments to the bottom of the conduction bands at Γ in the other. The least direct gap within one spin is 0.28 eV, at the zone-boundary point k = (0.5, 0.5, 0.5). Here k is in the reciprocal axes of the conventional cell."], "on_the_method": {"caveats": ["The order that is lowest in the list has no final run to set against this one, so the pattern of the opposed spins is in doubt.", "Its layers, chains or molecules are all but unbound in this functional, so its volume probably depends on where the relaxation stopped."]}}, "run_times": {"this_calculation": ["PBEsol single point, 8 runs (24 atoms): from 10 s (40 k-points, light settings) to 25 s (40 k-points, spin-polarised, light settings) on 4 vCPUs (AMD EPYC), summing to 2.1 min.", "PBEsol single point, 25 runs (spin-polarised, light settings): from 6 s (24 atoms, 48 k-points) to 23 s (48 atoms, 24 k-points) on 16 vCPUs, summing to 4.8 min.", "PBEsol relaxation, 7 runs (spin-polarised): from 15 s (24 atoms, 90 k-points, 2 steps) to 81 s (24 atoms, 120 k-points, 15 steps) on 16 vCPUs (AMD EPYC), summing to 3.6 min.", "PBEsol single point with band energies, 2 runs (24 atoms, 96 k-points, spin-polarised): 21 s (bands at 106 k-points) and 32 s (bands at 78 k-points) on 16 vCPUs.", "Together these used 2.6 vCPU-hours."]}}